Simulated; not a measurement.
{"formula": "SrO", "space_group": "Fm-3m", "property": "relaxed structure and ground state", "method": {"name": "revPBE+D3", "program": "dft", "in_general": "The crystal is relaxed with density functional theory in a plane-wave PAW code, using revPBE+D3, with spin. That is revPBE, a GGA functional, with the D3(BJ) correction for dispersion forces. DFT starts from a learned potential's guess (PET-MAD or PET-OMat) where that lies near the starting structure, and from the starting structure too where the guess goes far. A few collinear magnetic orders are tried wherever a moment survives, and the relaxation keeps the starting symmetry unless such an order lowers it. All this is at 0 K, for perfectly ordered crystals, without zero-point energy, spin–orbit coupling or a Hubbard U."}, "values": {"volume_Å3_per_atom": 17.13, "density_g_per_cm3": 5.02, "formation_energy_eV_per_atom": -2.82, "band_gap_eV": 3.41, "least_direct_gap_eV": 3.49, "magnetic_order": "none"}, "structure": {"cell": {"a": 5.155}, "sites": [["Sr", "4a", 0, 0, 0], ["O", "4b", 0.5, 0.5, 0.5]], "relaxed_in": "revPBE+D3", "starting_structure": "a measured one from the Crystallography Open Database", "before_relaxation": {"space_group": "Fm-3m", "cell": {"a": 5.143}, "sites": [["Sr", "4a", 0, 0, 0], ["O", "4b", 0.5, 0.5, 0.5]]}}, "measured": ["Measured at 298 K: a = 5.161 Å (Verbraeken et al., Journal of Materials Chemistry, 2009; COD 7200689). The relaxed volume is 0.3% smaller.", "The calculation began from the structure of COD 7102430 (Hayward, Chemical Communications, 2004, doi:10.1039/b312792c)."], "notes_on_the_results": {"notes": ["Relaxed SrO: space group Fm-3m, 2 atoms in the primitive cell, 17.13 Å³ per atom, 5.02 g/cm³", "Neighbours: Sr has 6 O at 2.58 Å [SrO₆ octahedron]. O has 6 Sr at 2.58 Å. The shortest Sr–Sr distance is 3.65 Å.", "Formation energy: −2.820 eV per atom, from fcc Sr (space group Fm-3m) and O₂ molecules.", "Magnetism: no moments survive from a start with parallel spins.", "Band gap (revPBE+D3): 3.41 eV, indirect, from Γ to X. The least direct gap is 3.49 eV, at X."]}, "run_times": {"this_calculation": ["revPBE+D3 single point, 2 runs (2 atoms): 1 s (7×7×7 k-mesh, spin-polarised) and 1 s (10×10×10 k-mesh) on 4 vCPUs (Intel Xeon).", "revPBE+D3 relaxation (2 atoms, 7×7×7 k-mesh, 4 steps): 2 s on 4 vCPUs (Intel Xeon).", "revPBE+D3 single point with band energies, 3 runs (2 atoms, 7×7×7 k-mesh): from 1 s (bands at 68 k-points) to 1 s (bands at 6 k-points) on 4 vCPUs (Intel Xeon), summing to 3 s.", "s-dftd3, D3 dispersion energies at several volumes (2 atoms): 2 s on 4 vCPUs (AMD EPYC).", "Together these used 36 vCPU-seconds."]}}